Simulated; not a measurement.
{"material": "amorphous SiO₂/largely crystalline HfO₂ with an oxide layer of 75% Nb and 25% Te", "family": "dipole layers between amorphous silica and largely crystalline hafnia", "design": {"dopant": "Te", "codopant": "Nb", "share": 75}, "added_cations_1e14_per_cm2": {"Nb": 5.44, "Te": 1.81}, "method": "Learned potentials made this structure. NEP89 quenched the two films, and PET-MAD relaxed them, and then, with every mass set to 25 u, melted the middle of the stack at 5000 K, held it at 3200 K for 4.5 ps, cooled it to 1400 K in 9 ps and then to 100 K, and relaxed it. r²SCAN at 500 eV (PAW, Γ point, dipole correction) then relaxed it for up to 12 steps, towards 0.12 eV/Å. Atoms tagged 0 stayed where the potentials put them, and those tagged 2 moved as one body. The undoped stacks' and crystalline oxides' values were calculated beforehand in the DFT code, with the same PAW files. A threshold shift is the vacuum step of a blank, which is the same stack with a layer of HfO₂, less this stack's.", "check_against_measurements": "This method missed its check: for six elements, differences between mean shifts were 0.32 V off, where 0.25 was allowed and predicting no change gives 0.44. That supports a large change's direction, and not its size. The other quantities are unchecked. No measured shift was compared for Nb. No measured shift was compared for Te.", "limits": "There is no silicon channel, gate metal or fixed charge, and the layer was put at the interface by hand. The potentials have no explicit long-range electrostatics. PET-MAD's energies favour large dipoles more than r²SCAN's do, so it probably exaggerates differences between layers. The slab's free faces can set its gap. The melt's height is fixed by an assumed volume for each oxide, which the added thickness mostly repeats.", "note": "This is one small glass. Its step scatters from glass to glass by 0.6 to 1.2 V, depending on the layer, so only the mean of many is a prediction. A state's shares are as the DFT code divides it among the atoms, and another division would give other shares.", "zero_of_the_shifts": "The blank only adds HfO₂ to HfO₂, which should shift nothing, yet its vacuum step lies 0.26 ± 0.05 V from that of the stack with no layer, for an unknown cause. So the zero of these shifts is unsure by about that much, and those from the blank were mostly more negative than the measured ones.", "threshold_shift_of_all_cells_V": {"mean": -0.487, "standard_error": 0.064, "cells": 126, "mean_from_the_stack_with_no_layer": -0.21}, "r2SCAN": {"vacuum_step_hafnia_less_silica_eV": -1.193, "slab_gap_eV": 2.892, "highest_filled_state_shares": {"Si": 0.0, "O": 0.95, "Hf": 0.05, "Nb": 0.0, "Te": 0.0}, "lowest_empty_state_shares": {"Si": 0.0, "O": 0.29, "Hf": 0.04, "Nb": 0.66, "Te": 0.01}, "threshold_shift_V": -0.673, "largest_force_left_eV_per_angstrom": 0.102, "dopants": {"Nb": {"effective_coordination_number": 5.01, "oxygen_bond_angstrom": 1.943, "share_of_its_oxygens_on_Si": 0.22, "share_of_its_oxygens_on_Hf": 0.63}, "Te": {"effective_coordination_number": 3.18, "oxygen_bond_angstrom": 1.919, "share_of_its_oxygens_on_Si": 0.14, "share_of_its_oxygens_on_Hf": 0.57}}, "Si_O_Si_bridges": 43, "oxygens_on_one_Si": 10, "O_O_bonds": 0}, "structure_from_the_learned_potentials": {"cell_angstrom": [10.5, 10.5, 30.0], "elements": "Si O O O O Si O Si O O O O O O O O Si O O O O Si Si O Si Si Si Si O O O O O O O O O Si O O O Si Si O O O Si O Si Si Si Si O O Si O O O O O O O Si Si O O Si Si O Si O O O O O O O Hf O O O O O O Hf Hf Hf Hf Hf Hf Hf O O Hf Hf Hf Hf Hf Hf Hf Hf Hf Hf O O O O O Hf O O O Hf O O Hf O O O O O O O O O O O O O Hf O O Hf O O O O O Hf O O O O O Nb O O Nb O O O O O Nb O Nb O O Nb O O O O Nb Te O O O O O Te", "tags": "000001100110010111111111100010001000000110111110011101001001010011111110221112121112121112222121111112212212211121221112221222122211222211122112111111111111111111111111111", "positions_angstrom": [[9.438, 1.567, 7.437], [3.667, 6.087, 7.596], [10.252, 8.343, 5.817], [7.912, 2.169, 7.59], [0.241, 3.894, 8.718], [3.765, 6.139, 13.954], [0.169, 0.59, 15.689], [0.986, 3.529, 7.345], [6.335, 0.138, 7.352], [6.75, 3.524, 11.318], [4.786, 10.064, 13.456], [3.45, 8.221, 9.12], [4.907, 9.695, 5.46], [1.406, 2.01, 10.636], [9.073, 8.654, 8.316], [2.027, 3.654, 12.513], [1.789, 5.19, 12.081], [7.935, 1.233, 11.173], [1.159, 5.409, 10.595], [4.465, 7.574, 14.008], [4.726, 5.027, 14.611], [6.349, 7.179, 10.789], [8.178, 3.432, 14.408], [8.338, 6.845, 17.0], [10.275, 5.008, 9.795], [6.342, 1.71, 7.707], [2.511, 9.424, 8.53], [1.383, 8.343, 6.02], [9.015, 10.306, 13.337], [2.467, 2.821, 7.467], [5.47, 8.047, 7.4], [5.261, 2.635, 6.891], [8.301, 4.622, 13.329], [9.355, 0.16, 6.656], [1.267, 4.969, 6.671], [10.402, 2.577, 6.581], [9.43, 6.233, 9.057], [3.481, 10.419, 5.872], [10.253, 1.352, 8.831], [1.707, 10.158, 9.676], [5.306, 6.589, 9.687], [2.72, 5.62, 6.35], [4.299, 1.033, 12.971], [9.212, 4.395, 10.868], [6.064, 1.874, 9.31], [5.809, 8.221, 11.898], [1.502, 2.164, 12.242], [7.583, 8.795, 6.071], [6.082, 9.27, 6.536], [6.502, 1.98, 10.872], [5.506, 8.63, 13.436], [8.979, 7.696, 9.572], [2.229, 6.995, 5.586], [10.175, 0.106, 11.241], [9.071, 9.065, 6.727], [2.196, 9.582, 5.301], [0.77, 5.855, 13.122], [1.453, 8.596, 7.626], [3.56, 4.339, 5.684], [7.444, 7.978, 9.943], [3.37, 10.364, 7.512], [9.878, 7.964, 10.9], [4.518, 7.212, 8.409], [3.714, 2.834, 6.37], [10.454, 2.024, 12.776], [7.14, 6.02, 11.556], [9.027, 1.2, 12.432], [7.863, 4.606, 11.753], [2.669, 1.122, 12.739], [0.588, 0.755, 10.051], [5.207, 1.408, 11.679], [3.457, 1.497, 5.44], [0.242, 9.794, 22.672], [3.747, 2.021, 22.88], [3.235, 5.876, 12.436], [5.883, 6.665, 16.627], [7.149, 3.539, 19.042], [7.246, 0.548, 24.261], [1.088, 0.442, 18.773], [7.241, 9.794, 22.674], [3.462, 3.272, 19.159], [5.178, 6.011, 20.814], [1.949, 3.346, 21.091], [5.493, 6.955, 24.692], [7.078, 4.869, 20.667], [3.745, 0.547, 24.26], [8.746, 2.129, 19.442], [7.312, 9.74, 20.459], [0.681, 9.76, 17.087], [1.994, 8.386, 23.157], [8.994, 3.139, 23.176], [8.992, 4.513, 24.646], [1.995, 1.698, 24.696], [9.018, 7.308, 19.094], [5.494, 8.385, 23.156], [0.423, 9.751, 20.511], [4.87, 3.24, 15.646], [5.364, 2.457, 19.007], [3.906, 5.79, 16.892], [3.603, 4.728, 20.578], [3.881, 7.731, 20.271], [7.243, 5.805, 24.271], [3.743, 5.805, 24.27], [5.564, 8.7, 20.963], [8.993, 6.954, 24.692], [5.492, 9.759, 24.623], [7.143, 6.093, 19.028], [1.992, 4.513, 24.645], [5.495, 3.137, 23.177], [3.566, 6.165, 18.798], [10.4, 5.604, 15.725], [1.769, 0.794, 21.122], [0.243, 5.804, 24.27], [5.392, 4.362, 17.521], [3.742, 4.545, 22.691], [0.245, 0.548, 24.26], [2.624, 6.349, 15.14], [9.187, 0.492, 20.446], [0.018, 8.644, 18.745], [0.243, 4.546, 22.69], [5.493, 4.513, 24.645], [7.244, 4.547, 22.69], [2.085, 8.542, 20.931], [0.244, 2.023, 22.881], [8.997, 9.758, 24.625], [1.992, 6.954, 24.69], [0.244, 5.648, 18.548], [3.744, 7.268, 22.875], [0.243, 7.268, 22.873], [8.994, 8.384, 23.157], [9.064, 5.89, 20.587], [9.003, 1.361, 17.631], [1.996, 3.137, 23.176], [8.995, 1.697, 24.698], [7.243, 7.268, 22.874], [7.246, 2.023, 22.882], [8.872, 3.424, 21.039], [3.853, 0.871, 19.224], [0.296, 4.744, 20.553], [5.497, 1.697, 24.699], [1.995, 9.76, 24.625], [1.972, 5.846, 20.806], [9.054, 8.527, 20.939], [3.739, 9.793, 22.672], [4.23, 10.328, 17.6], [0.982, 8.122, 16.092], [8.773, 9.416, 16.404], [0.596, 6.997, 14.647], [5.107, 1.68, 17.115], [5.46, 3.421, 20.958], [6.971, 3.752, 15.501], [6.784, 8.52, 14.487], [2.685, 10.252, 16.672], [7.152, 5.216, 17.376], [9.455, 7.681, 13.902], [2.058, 1.853, 19.712], [5.814, 9.582, 16.754], [4.602, 2.039, 14.183], [10.087, 8.885, 12.556], [7.992, 2.09, 13.494], [7.551, 8.694, 18.771], [8.835, 4.251, 17.53], [6.75, 1.035, 19.648], [7.184, 8.37, 16.353], [8.841, 0.989, 15.789], [4.049, 8.762, 18.595], [3.183, 4.017, 16.468], [9.452, 2.985, 15.356], [0.295, 2.974, 19.265], [1.213, 8.599, 13.252], [0.17, 4.338, 17.107]]}, "structure_after_r2SCAN": {"cell_angstrom": [10.5, 10.5, 30.0], "elements": "Si O O O O Si O Si O O O O O O O O Si O O O O Si Si O Si Si Si Si O O O O O O O O O Si O O O Si Si O O O Si O Si Si Si Si O O Si O O O O O O O Si Si O O Si Si O Si O O O O O O O Hf O O O O O O Hf Hf Hf Hf Hf Hf Hf O O Hf Hf Hf Hf Hf Hf Hf Hf Hf Hf O O O O O Hf O O O Hf O O Hf O O O O O O O O O O O O O Hf O O Hf O O O O O Hf O O O O O Nb O O Nb O O O O O Nb O Nb O O Nb O O O O Nb Te O O O O O Te", "tags": "000001100110010111111111100010001000000110111110011101001001010011111110221112121112121112222121111112212212211121221112221222122211222211122112111111111111111111111111111", "positions_angstrom": [[9.438, 1.567, 7.437], [3.667, 6.087, 7.596], [10.252, 8.343, 5.817], [7.912, 2.169, 7.59], [0.241, 3.894, 8.718], [3.417, 6.275, 13.977], [-0.365, 0.63, 15.758], [0.986, 3.529, 7.345], [6.335, 0.138, 7.352], [6.553, 3.584, 11.267], [4.58, 10.154, 13.363], [3.45, 8.221, 9.12], [4.907, 9.695, 5.46], [1.209, 2.076, 10.71], [9.073, 8.654, 8.316], [1.662, 3.634, 12.726], [1.472, 5.155, 12.215], [7.718, 1.275, 11.191], [0.983, 5.337, 10.688], [4.167, 7.667, 13.85], [4.311, 5.163, 14.722], [6.296, 7.241, 10.797], [7.741, 3.479, 14.44], [7.817, 6.884, 17.018], [10.172, 4.958, 9.798], [6.342, 1.71, 7.707], [2.511, 9.424, 8.53], [1.383, 8.343, 6.02], [8.707, 10.33, 13.249], [2.467, 2.821, 7.467], [5.47, 8.047, 7.4], [5.261, 2.635, 6.891], [8.052, 4.588, 13.318], [9.355, 0.16, 6.656], [1.267, 4.969, 6.671], [10.402, 2.577, 6.581], [9.43, 6.233, 9.057], [3.481, 10.419, 5.872], [10.253, 1.352, 8.831], [1.794, 10.269, 9.654], [5.281, 6.599, 9.701], [2.72, 5.62, 6.35], [4.035, 1.11, 12.922], [9.036, 4.361, 10.819], [5.97, 1.874, 9.283], [5.763, 8.295, 11.904], [1.196, 2.157, 12.317], [7.583, 8.795, 6.071], [6.082, 9.27, 6.536], [6.285, 2.035, 10.855], [5.275, 8.709, 13.398], [8.938, 7.684, 9.564], [2.229, 6.995, 5.586], [10.212, -0.034, 11.165], [9.071, 9.065, 6.727], [2.196, 9.582, 5.301], [0.413, 5.852, 13.191], [1.453, 8.596, 7.626], [3.56, 4.339, 5.684], [7.401, 7.997, 9.922], [3.37, 10.364, 7.512], [9.778, 7.894, 10.938], [4.518, 7.212, 8.409], [3.714, 2.834, 6.37], [10.109, 1.998, 12.764], [7.067, 6.076, 11.566], [8.624, 1.3, 12.558], [7.703, 4.623, 11.72], [2.391, 1.116, 12.76], [0.577, 0.749, 10.053], [4.942, 1.525, 11.628], [3.457, 1.497, 5.44], [-0.414, 9.786, 22.665], [3.09, 2.012, 22.873], [2.901, 5.868, 12.5], [5.366, 6.808, 16.653], [6.528, 3.533, 19.051], [6.589, 0.539, 24.253], [0.446, 0.437, 18.777], [6.585, 9.785, 22.666], [2.829, 3.277, 19.148], [4.568, 5.99, 20.801], [1.319, 3.345, 21.082], [4.837, 6.946, 24.684], [6.424, 4.875, 20.666], [3.088, 0.538, 24.252], [8.095, 2.116, 19.482], [6.664, 9.713, 20.45], [0.059, 9.713, 17.119], [1.337, 8.377, 23.149], [8.338, 3.13, 23.169], [8.336, 4.504, 24.638], [1.339, 1.689, 24.689], [8.432, 7.281, 19.13], [4.838, 8.376, 23.149], [-0.214, 9.762, 20.514], [4.358, 3.304, 15.646], [4.743, 2.449, 19.032], [3.357, 5.86, 16.879], [2.963, 4.736, 20.569], [3.22, 7.742, 20.245], [6.587, 5.796, 24.263], [3.087, 5.796, 24.263], [4.913, 8.685, 20.936], [8.337, 6.945, 24.684], [4.836, 9.75, 24.616], [6.558, 6.09, 19.017], [1.335, 4.504, 24.638], [4.838, 3.128, 23.17], [2.961, 6.178, 18.801], [9.938, 5.63, 15.726], [1.132, 0.81, 21.13], [-0.413, 5.795, 24.262], [4.843, 4.466, 17.47], [3.085, 4.536, 22.684], [-0.412, 0.539, 24.252], [2.265, 6.571, 15.127], [8.519, 0.456, 20.446], [-0.585, 8.624, 18.79], [-0.414, 4.537, 22.682], [4.837, 4.504, 24.637], [6.588, 4.538, 22.683], [1.431, 8.553, 20.92], [-0.412, 2.014, 22.873], [8.34, 9.749, 24.617], [1.336, 6.945, 24.682], [-0.412, 5.664, 18.583], [3.088, 7.26, 22.867], [-0.414, 7.259, 22.865], [8.338, 8.375, 23.149], [8.422, 5.872, 20.624], [8.336, 1.429, 17.647], [1.339, 3.128, 23.169], [8.338, 1.688, 24.691], [6.587, 7.259, 22.866], [6.589, 2.014, 22.874], [8.233, 3.407, 21.051], [3.218, 0.88, 19.204], [-0.348, 4.731, 20.563], [4.84, 1.688, 24.691], [1.338, 9.751, 24.617], [1.333, 5.844, 20.8], [8.386, 8.502, 20.933], [3.083, 9.784, 22.664], [3.607, 10.361, 17.587], [0.49, 8.073, 16.204], [8.329, 9.468, 16.52], [0.161, 7.063, 14.649], [4.497, 1.757, 17.109], [4.812, 3.406, 20.952], [6.49, 3.834, 15.454], [6.414, 8.616, 14.59], [2.08, 10.294, 16.653], [6.608, 5.28, 17.338], [9.128, 7.78, 13.821], [1.413, 1.857, 19.714], [5.254, 9.671, 16.791], [4.301, 2.136, 14.126], [9.918, 8.987, 12.484], [7.555, 2.119, 13.534], [6.934, 8.684, 18.731], [8.25, 4.297, 17.484], [6.092, 1.005, 19.654], [6.636, 8.439, 16.486], [8.309, 0.971, 15.844], [3.382, 8.782, 18.566], [2.637, 4.104, 16.395], [8.967, 2.993, 15.412], [-0.357, 2.952, 19.299], [0.949, 8.616, 13.362], [-0.408, 4.376, 17.103]]}, "run_times": ["melt and quench of 2 cells with the learned potential PET-MAD, 64 runs (171 atoms): 3,088 to 7,959 s each on 4 vCPUs (AMD EPYC, Intel Xeon).", "r²SCAN relaxation, 128 runs (171 atoms): 127 to 1,144 s each on 16 vCPUs (AMD EPYC, Intel Xeon).", "HSE06 single point, 4 runs (171 atoms): 452 to 833 s each on 16 vCPUs (AMD EPYC, Intel Xeon)."]}